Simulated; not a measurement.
{"formula": "AgSnAsSe3", "space_group": "P2_1/m", "property": "relaxed structure and formation energy", "method": {"name": "r²SCAN+rVV10", "program": "dft", "known_error": "On layered crystals in our tests, it missed measured formation enthalpies by 0.08 eV per atom and volumes by 1.9% on average. Its competing phases and elements may have used any of our builds. Put on one zero, their energies agreed within 0.13 meV per atom in nine of ten, but about one magnetic run in fifty ended in another state."}, "notes": ["A learned potential took the relaxation's first steps, and DFT finished it. No distortion of lower symmetry was looked for, except any that an order of spins or orbitals brings, so the crystal may be unstable against one.", "The values with spin–orbit coupling rest on a further run, with no atom moved. All the others leave it out.", "The hull is built from a list of measured and predicted phases of these elements, in the same method. Most of those were relaxed by a learned potential and then loosely by DFT, which in a few left the potential's cell as it was.", "In our tests the cohesive energies of 22 transition metals missed by 0.4 eV per atom on average, and a compound carries its elements' errors in proportion.", "A label such as Se1 counts that element's sites, in the structure's order.", "Our list of phases has no other structure of this formula, so none was compared.", "r²SCAN+rVV10 puts Cu's and Ag's filled d levels too high, so such a compound's gap is typically 0.6 to 1.1 eV too narrow, and can close."], "caution": "Some of these results are doubtful; see the notes after them.", "values": {"formation_energy_eV_per_atom": -0.18, "energy_above_hull_meV_per_atom": 97, "cohesive_energy_eV_per_atom": 3.15, "band_gap_eV": 0.58, "gap_is_direct": false, "least_direct_gap_eV": 0.67, "density_g_per_cm3": 6.19, "volume_Å3_per_atom": 24.06, "magnetic_order": "none", "formation_energy_with_spin_orbit_eV_per_atom": -0.175, "band_gap_with_spin_orbit_eV": 0.56, "least_direct_gap_with_spin_orbit_eV": 0.66, "dimensions_of_bonding": 2, "is_polar": false, "nearest_neighbours_Å": {"As–Se": 2.43, "Ag–Se": 2.62, "Sn–Se": 2.84}, "neighbours": {"Ag": "4 Se (1 at 2.62, 2 at 2.76 and 1 at 2.89 Å), 2 Ag at 2.81 Å and 3 Sn (1 at 3.40 and 2 at 3.52 Å) [AgSe₄ tetrahedron, uneven bonds, angles 90 to 120°]", "Sn": "7 Se (4 at 2.84 to 3.00 and 3 at 3.40 to 3.52 Å) and 3 Ag (1 at 3.40 and 2 at 3.52 Å) [1 more Se at 4.21 Å]", "As": "3 Se (1 at 2.43 and 2 at 2.58 Å) [AsSe₃ trigonal pyramid]", "Se1": "2 As at 2.58 Å, 1 Ag at 2.62 Å and 2 Sn at 3.40 Å", "Se2": "1 As at 2.43 Å and 2 Sn at 3.00 Å", "Se3": "3 Ag (2 at 2.76 and 1 at 2.89 Å) and 2 Sn at 2.84 Å"}, "shortest_distances_of_other_pairs_Å": {"Sn–Sn": 3.89}, "lowest_mixture_of_other_formulas": [{"formula": "AgAsSe2", "space_group": "R-3", "share_of_atoms": 0.333, "formation_energy_eV_per_atom": -0.141, "structure_is_by_analogy": true}, {"formula": "AgSnSe2", "space_group": "R-3m", "share_of_atoms": 0.333, "formation_energy_eV_per_atom": -0.357, "structure_is_from": "the Materials Project"}, {"formula": "SnSe2", "space_group": "P-3m1", "share_of_atoms": 0.25, "formation_energy_eV_per_atom": -0.443, "structure_is_from": "the Materials Project"}, {"formula": "As", "share_of_atoms": 0.083}], "energy_above_that_mixture_meV_per_atom": 97}, "structure": {"cell": {"a": 8.227, "b": 3.892, "c": 9.232, "beta": 102.38}, "sites": [["Ag", "2e", 0.0818, 0.25, 0.0995], ["Sn", "2e", 0.219, 0.25, 0.7776], ["As", "2e", 0.6863, 0.25, 0.6064], ["Se", "2e", 0.1069, 0.25, 0.3872], ["Se", "2e", 0.5654, 0.25, 0.3422], ["Se", "2e", 0.7253, 0.25, -0.007]], "relaxed_in": "r²SCAN+rVV10", "before_relaxation": {"source": "a calculated one from the Alexandria database", "space_group": "P2_1/m", "cell": {"a": 8.558, "b": 3.912, "c": 9.423, "beta": 99.11}, "sites": [["Ag", "2e", 0.0779, 0.25, 0.1016], ["Sn", "2e", 0.1975, 0.25, 0.7653], ["As", "2e", 0.6743, 0.25, 0.6105], ["Se", "2e", 0.1232, 0.25, 0.3854], ["Se", "2e", 0.5779, 0.25, 0.3511], ["Se", "2e", 0.743, 0.25, 0.0113]]}}, "notes_on_the_results": {"notes": ["With a gap as narrow as this crystal's, r²SCAN+rVV10 can put the wrong valley lowest, as it does in Ge.", "Through its 4 Se, Ag shares edges with 2 Ag and 3 Sn, and corners with 2 Ag (Ag–Se–Ag 90°), 3 Sn and 2 As. Through its 7 Se, Sn shares faces with 2 Sn, edges with 3 Ag, 2 Sn and 3 As, and corners with 3 Ag and 2 As. Through its 3 Se, As shares edges with 3 Sn, and corners with 2 Ag, 2 Sn and 2 As (As–Se–As 98°).", "The strongest bonds, judged by their lengths, form layers, and the shortest contact between those is As–Se at 2.95 Å.", "The formation energy is relative to fcc Ag, grey Sn, grey As and trigonal Se.", "No moments survive from a start with parallel spins.", "The band gap is indirect, from a point near k = (0.17, 0.03, −0.17) to a point near k = (0.16, 0, 0.43). At their nearest, the two edges' k-points lie 0.28 Å⁻¹ apart. The least direct gap lies at the zone-boundary point k = (0, 0, 0.5). Here k is in the reciprocal axes of the conventional cell."]}, "run_times": {"relaxation_and_ground_state": ["The learned potential PET-MAD, first guess at the structure, which DFT may not use (12 atoms): 30 s on 4 vCPUs (AMD EPYC).", "r²SCAN+rVV10 single point, 2 runs (12 atoms): 12 s (48 k-points) and 17 s (36 k-points, spin-polarised) on 4 vCPUs (AMD EPYC).", "r²SCAN+rVV10 single point (12 atoms, 192 k-points): 11 s on 16 vCPUs (AMD EPYC).", "r²SCAN+rVV10 relaxation, 3 runs (12 atoms): from 16 s (60 k-points, 13 steps) to 20 s (72 k-points, 9 steps) on 16 vCPUs (AMD EPYC), summing to 55 s.", "r²SCAN+rVV10 single point with band energies, 3 runs (12 atoms, 80 k-points): from 8 s (bands at 31 k-points) to 16 s (bands at 140 k-points) on 16 vCPUs (AMD EPYC), summing to 33 s.", "r²SCAN+rVV10+SOC single point with band energies (12 atoms, 48 k-points, bands at 15 k-points): 21 s on 16 vCPUs (AMD EPYC).", "Together these used 36 vCPU-minutes."]}}